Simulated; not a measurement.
{"formula": "FeRhGa2", "space_group": "P4/mmm", "property": "magnetocrystalline anisotropy and orbital moments", "method": {"name": "r²SCAN with spin–orbit coupling, in the projected form, by second variation, summed by tetrahedra", "program": "dft", "known_error": "On 20 ferromagnetic metals in our tests, given their measured structures and orders, it had the measured easy direction for 16 and the anisotropy constant within a factor of two for 10, but another order can reverse its sign. r²SCAN has no unique form for spins that can tilt. On 60 random magnets with small cells, in the DFT code but with smearing, older PAW data and coarser k-meshes, the spin–orbit part in its multicollinear form, which we trust less, differed from the projected form's by a median of 21%, and had the other sign for 6. In the projected form, second variation came within 10% of self-consistent runs for 56 of the 58 of those that had both."}, "notes": ["In the calculated order, spins are opposed in all of the Fe–Fe pairs at 2.89 Å and in none at 4.09 Å. The real crystal's pattern can be another.", "The anisotropy is for 0 K, and includes the dipolar energy. We haven't tested the orbital moments against measurements.", "The remaining notes are on the crystal's structure and ground state.", "r²SCAN puts the magnetic metals Cr, Fe and Co too low in energy beside many of their compounds, so one that has been made can seem unstable, most of all where that element is among its competing phases.", "r²SCAN can give a metal moments that are too large, or that the real one lacks, and can choose the wrong order."], "caution": "The crystal's structure or ground state is in some doubt; see the notes after the results.", "structure": {"cell": {"a": 2.893, "c": 6.316}, "sites": [["Fe", "1a", 0, 0, 0], ["Rh", "1b", 0, 0, 0.5], ["Ga", "2h", 0.5, 0.5, 0.2488]], "relaxed_in": "r²SCAN", "starting_structure": "a calculated one from the Alexandria database"}, "values": {"anisotropy_constant_MJ_per_m3": 0.34, "anisotropy_energy_meV_per_magnetic_atom": 0.11, "easy_axis": "c", "direction_is_clear_of_the_k_point_error": true, "orbital_moments_μB": {"spins along c": {"Fe": 0.052, "Rh": 0.006}, "spins along a": {"Fe": 0.049, "Rh": 0.019}}}, "ground_state": {"method": "r²SCAN", "program": "dft", "energy_above_hull_meV_per_atom": 116, "magnetic_order": "antiferromagnetic"}, "notes_on_the_results": {"notes": ["Spin–orbit coupling is added to the collinear state by second variation. In r²SCAN the spin moments within atomic spheres are Fe ±2.37, Rh ±0.18 μB.", "The easy axis is c. Spins at right angles to it, along a, cost 0.111 meV per magnetic atom more, so K = 0.337 MJ/m³, to within about 0.008 from the k-points and how they are summed.", "In meV per magnetic atom, the energy along a less that along c is made of +0.083 from spin–orbit coupling in second variation with smearing, +0.003 from removing the smearing and +0.026 from the dipolar fields between the atoms (without a sample's shape). Half the change in each element's spin–orbit energy is Fe −0.048, Rh +0.186, Ga −0.051. That splits what two elements cause together equally between them, and would add up to the first part if second order were exact.", "Orbital moments are means over a site's atoms, projected on orthogonalised (Löwdin) atomic orbitals, in second variation, and positive where parallel to the atom's spin.", "The dipolar part is summed over the spin density of the run without spin–orbit coupling. It leaves out each atom's field on itself, taking an atom to be all the points that lie nearest to it. With touching spheres as the atoms, it would be +0.023 meV per magnetic atom, in place of +0.026.", "In its projected form, r²SCAN sees the spin density only along the direction that is being tested, so a tilt of the spins away from that direction has no exchange field.", "The finest k-mesh has 3,456 points. The directions' energies are summed on it by tetrahedra, which have no smearing but converge more slowly with the k-mesh. The density, the spin and orbital moments and the elements' shares have a Gaussian smearing of 0.1 eV. The PAW data and the cutoff, of 561 eV, are the defaults of the DFT code.", "The remaining notes are on the crystal's structure and ground state.", "Another structure of this formula, one built by analogy with a form of RuRhGa₂, in space group I4/mmm, lies 7 meV per atom below the crystal."]}, "run_times": {"this_property": ["r²SCAN single point (8 atoms, 432 k-points, spin-polarised): 15 s on 4 vCPUs (Intel Xeon).", "NumPy and SciPy, dipolar sum over the spin density: 3 s on 4 vCPUs (Intel Xeon).", "r²SCAN single point with force-theorem magnetic anisotropy, continued from the converged state (8 atoms, 432 k-points, 3,456-point k-mesh for the non-self-consistent bands, spin-polarised): 3.5 min on 4 vCPUs (Intel Xeon).", "Together these used 15 vCPU-minutes."]}}